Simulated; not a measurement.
{"property": "capture of carriers at a defect's level", "host": "zinc-blende GaAs", "formula": "GaAs", "space_group": "F-43m", "defect": "a vacancy of Ga next to an interstitial H", "symbol": "v_Ga–H_i", "level": "(0/-1)", "series": ["Capture at the levels of v_Ga–H_i in zinc-blende GaAs", "Capture at the (0/-1) level of v_Ga in zinc-blende GaAs, alone and with a neighbouring defect", "Capture at the (0/-1) level of H_i in zinc-blende GaAs, alone and with a neighbouring defect"], "method": "Every value is calculated by DFT, and not measured, in our plane-wave PAW DFT code. Each is under its method's name: the screened hybrid HSE06; DD-r²SCAN, which is r²SCAN with a share of 1/ε∞ = 0.086 of unscreened exact exchange; the middle-range hybrid HISS; or plain r²SCAN, whose gap is too narrow. The cell has 216 sites, on r²SCAN's lattice, with one mean-value k-point and smooth cutoffs centred on 480 eV (HSE06 and HISS) and 510 eV (DD-r²SCAN and r²SCAN). The defect's runs and the band edges take large frozen cores for As. Each charge's start came from a search of many sites, shapes and spins in r²SCAN and HSE06, on an earlier build. HSE06 relaxed those starts. To find two states that a downhill path joins, one charge's structure is then given the other charge and relaxed. Each method relaxed both states at those spins, and followed each along the line through the minima, with closed shells kept unpolarised. Lower electronic states were searched for at both minima's structures, and not at the other points. The points take a looser SCF tolerance than the default, which moved a test's energy by under 0.2 meV. Where the carrier leaves its orbital on the defect, the difference of the two curves is extended as a straight line. Levels have Kumagai and Oba's correction (Phys. Rev. B 89, 195205), and count from that method's own band edges. The ions beyond the cell are added, as a second vibration that a point charge displaces, to the relaxation energies, Huang–Rhys factors, light, barriers and cross-sections. Cross-sections follow Alkauskas, Yan and Van de Walle (Phys. Rev. B 90, 075202), on each method's anharmonic curves. All take HSE06's electron–phonon coupling with the bands within 26 meV of the edge, uncorrected for the cell's charge, and a point charge's Sommerfeld factor at HSE06's harmonic mean mass. That analysis is by our own code. There is no spin–orbit coupling, dispersion term, vibrational entropy or narrowing of the gap by vibrations.", "lab_check": {"result": "This kind missed most of the marks that were set before it was compared with measurements. Only its levels passed. The figures are HSE06's, mostly for Si, Ge and GaN, and no gate oxide or silicon nitride was checked.", "levels": "Passed in HSE06 and DD-r²SCAN, and missed in the other two. 55 of 57 were found, and missed by 0.13 eV on average (10% of the gap), and by up to 0.67. DD-r²SCAN's missed by 0.13, HISS's by 0.18 and r²SCAN's by 0.28. Differences within a host missed by 0.14 eV, which is 90% of their mean size, though those over 0.2 eV had the right sign in 93% of pairs. The only three in oxides (Ga₂O₃ and ZnO) were all about 0.4 eV too shallow (34 to 71% of their depth). HSE06's gaps of GaN and AlN are 8% too narrow, and the other hybrids' 5 to 16% too wide. Oxides' gaps may be further off.", "relaxation_energies": "Missed. 20 were too large by 0.17 eV on average (53% of the measured mean), as an offset and not a factor, and the other hybrids' were larger still. In GaN about 0.07 eV of that comes from how the measured ones are defined. Changes within a host were good to 28%, and those over 0.1 eV had the right sign in 96% of pairs. Ten phonon energies were 37% too low, largely as they leave out the ions beyond the cell.", "light": "Missed. All 16 energies were too low, by 0.45 eV on average (17%; DD-r²SCAN's missed by 12% and HISS's by 11%) and by up to 1.3 in ZnO, though changes over 0.2 eV within a host all had the right sign. Ten widths in GaN were within 11% on average, but their order was unreliable.", "cross_sections": "Missed badly. 30 of 44 got a value. The 16 that release under three times their relaxation energy were off by a median factor of 10, and by up to 10⁵. The other 14 were off by a median factor of about 6,000, and by up to 10¹⁰ or more, nearly all too low, as were all 7 at attractive centres.", "barriers": "Missed. The cross-sections' own had a value for only 11, which missed by 0.02 eV on average, or as much as their size. Of the 16 classical barriers on the curves, 8 were under 0.1 eV, and the rest were 0.12 to 2.3 eV. So a high barrier or a small cross-section here doesn't show that the real capture is slow."}, "known_error": "A random sample, of 69 levels of 25 defects, was repeated in HSE06 in a cell about twice as large, at one k-point. In gaps over 2 eV the levels moved by 0.3% of the gap on average, the relaxation energies by 1.5% of their mean and the barriers by 5% of theirs. In narrower gaps those were 1.3%, 7% and 27%, the last mostly in a few cases. Cross-sections typically moved under twofold, but at worst by over 10⁵ (in Ge). By the later, fuller set of those repeats, about one in nine distances between the minima, and one in seven Huang–Rhys factors, moved by 10% or more. Searching 26 crossings in all coordinates changed their barriers by about 20% of their mean, and lowered 5 by over 0.1 eV. In a small cell, VASP's HSE06 repeated 172 sums of the two relaxation energies to 0.3% of their mean in the wider gaps, and to 0.5% in the narrower. In one more it ended in another electronic state, and was 55% higher. A barrier that rests on an extended curve is rough. Searching 61 defects again, with three times the random moves, found a lower state at 7 of their 183 stable charges (4%).", "definitions": "Q is the mass-weighted distance along the straight line from the higher charge's minimum (x = 0) to the lower's (x = 1). A charge's relaxation energy is its energy at the other's structure above its own minimum. Its phonon energy is from the cell's curvature along Q about that minimum, and its Huang–Rhys factor counts the phonons in its relaxation. A barrier on the curves is the least classical energy at which the two states meet, with the carrier at its band's edge. Tunnelling or a crossing off the line can make a real activation energy far lower, and a repulsive centre's field adds to it. Marcus's is (released − λ)²/4λ, for the mean relaxation energy λ, where the two are within twofold. A capture is inverted if it releases more than the final charge's relaxation energy. Light's energies are vertical ones, between the level and that band's edge. They're given where they lie in the gap and both charges keep the carrier on the defect, and don't show that it glows. A width is at half height, for a Gaussian. It takes one vibration along the line for all those in the cell, and so is narrower than they would give wherever soft and stiff ones both take part. A cross-section is for direct capture by many phonons alone, into one final structure, and is the coefficient over √(3kT/m), with the density-of-states mass. It leaves out capture through excited or hydrogen-like states, other vibrations, Auger capture and light, so a real one can be far larger. The carrier is taken to be in its band, though many oxides trap holes by themselves. A host's atom between the sites, with an empty site beside it, has sometimes just swung aside by about 1 Å, with its bonds whole. A small v is a vacancy.", "notes_with_values_in_HSE06_unless_they_name_another_method": ["Some of these results are doubtful; see the notes after them."], "band_gap_eV": {"HSE06": 1.35, "DD-r²SCAN": 1.35, "HISS": 1.72, "r²SCAN": 0.96}, "level_above_valence_band_eV": {"HSE06": 0.16, "DD-r²SCAN": 0.18, "HISS": 0.34}, "distance_between_the_minima_u½Å": {"HSE06": 3.13, "DD-r²SCAN": 2.99, "HISS": 4.14}, "longest_move_of_an_atom_Å": {"HSE06": 0.22, "DD-r²SCAN": 0.22, "HISS": 0.35}, "part_of_each_relaxation_energy_from_ions_beyond_the_cell_eV": 0.01, "states": [{"charge": 0, "net_spin_μB": 2, "structure_in_HSE06": "One H lies between the sites, with 1 As at 1.51 Å. A 4-fold site of Ga is empty, 1.13 Å from the H.", "relaxation_is_a_rough_one_from_an_extended_curve_in": "HSE06 and DD-r²SCAN", "relaxation_energy_eV": {"HSE06": 0.15, "DD-r²SCAN": 0.12, "HISS": 0.23}, "phonon_energy_meV": {"HSE06": 11, "DD-r²SCAN": 10, "HISS": 12}, "Huang_Rhys_factor": {"HSE06": 13.0, "DD-r²SCAN": 11.0, "HISS": 19.0}}, {"charge": -1, "net_spin_μB": 1, "structure_in_HSE06": "One H lies between the sites, with 1 As at 1.51 Å. A 4-fold site of Ga is empty, 1.13 Å from the H.", "relaxation_energy_eV": {"HSE06": 0.17, "DD-r²SCAN": 0.15, "HISS": 0.36}, "phonon_energy_meV": {"HSE06": 12, "DD-r²SCAN": 13, "HISS": 14}, "Huang_Rhys_factor": {"HSE06": 13.0, "DD-r²SCAN": 11.0, "HISS": 25.0}}], "electron_capture": {"reaction": "v_Ga–H_i(0) + e⁻ → v_Ga–H_i(-1)", "centre": "neutral", "energy_released_eV": {"HSE06": 1.2, "DD-r²SCAN": 1.17, "HISS": 1.38}, "barrier_rests_on_an_extended_curve_in": "HSE06, DD-r²SCAN and HISS", "barrier_on_the_curves_eV": {"HSE06": 2.45, "DD-r²SCAN": 2.48, "HISS": "0.8 to 1.9, by where the extension begins"}, "Marcus's_barrier_eV": {"HSE06": 1.72, "DD-r²SCAN": 1.93, "HISS": 1.0}, "emitted_light_eV": {"HSE06": 1.03, "DD-r²SCAN": 1.01, "HISS": 1.02}, "its_width_at_0_K_eV": {"HSE06": 0.1, "DD-r²SCAN": 0.1}, "absorbed_light_that_frees_the_carrier_eV": {"HISS": 1.61}, "doubts_on_the_cross_section": "In HSE06 the capture releases over three times its relaxation energy, where one vibration gives far too little, and other routes usually take over. The coupling along the line is very weak, as it is where symmetry forbids it, so other vibrations, or a band just past the edge, may carry the capture.", "direct_multiphonon_cross_section_at_300_K_cm²": {"HSE06": "under 1e-24", "DD-r²SCAN": "under 1e-24"}, "in_HSE06": {"coupling_eV_per_u½Å": 0.0007, "coupling_taken_at": "v_Ga–H_i(0)", "Sommerfeld_factor_at_300_K": 1.0}}, "hole_capture": {"reaction": "v_Ga–H_i(-1) + h⁺ → v_Ga–H_i(0)", "centre": "attractive", "energy_released_eV": {"HSE06": 0.16, "DD-r²SCAN": 0.18, "HISS": 0.34}, "barrier_rests_on_an_extended_curve_in": "HSE06, DD-r²SCAN and HISS", "barrier_on_the_curves_eV": {"HSE06": 0.0, "DD-r²SCAN": 0.01, "HISS": 0.03}, "Marcus's_barrier_eV": {"HSE06": 0.0, "DD-r²SCAN": 0.0, "HISS": 0.0}, "emitted_light_eV": {"HISS": 0.11}, "absorbed_light_that_frees_the_carrier_eV": {"HSE06": 0.32, "DD-r²SCAN": 0.34, "HISS": 0.7}, "doubts_on_the_cross_section": "A value over 7.3e-14 cm² passes what s-wave scattering allows at 300 K, so it only shows that the capture is very fast.", "direct_multiphonon_cross_section_at_300_K_cm²": {"HSE06": 2.6e-13, "DD-r²SCAN": 2.6e-13, "HISS": 2.4e-13}, "its_range_among_the_hybrids_in_decades": 0.0, "in_HSE06": {"coupling_eV_per_u½Å": 0.02, "coupling_taken_at": "v_Ga–H_i(0)", "Sommerfeld_factor_at_300_K": 4.5, "coefficient_at_300_K_cm³_per_s": 4e-06, "cross_section_cm²": {"150 K": 6.9e-13, "450 K": 1.5e-13}, "its_activation_energy_near_300_K_eV": -0.04}}, "agreement_between_methods": {"the_level_lies": {"in the gap's lower half": "HSE06, DD-r²SCAN and HISS"}, "the_lower_barrier_on_the_curves_is": {"the hole's": "HSE06 and DD-r²SCAN"}, "the_electron's_capture_is": {"inverted": "HSE06, DD-r²SCAN and HISS"}, "the_hole's_capture_is": {"inverted": "HSE06, DD-r²SCAN and HISS"}, "range_of_λ_among_the_hybrids_as_percent_of_its_mean": 80}, "atoms_in_HSE06": {"orbital_that_takes_the_carrier": "By Löwdin's projections at x = 0.5 and one k-point, which can make like atoms differ, it has 22% on As4 (mostly p), 18% on As2 (mostly p) and 6% on As3 (mostly p), and 17% on the half of the atoms that is furthest from the defect.", "bonds_and_near_distances_that_change_most_Å_from_0_to_-1": ["As3–As4 3.889 → 3.689", "As1–As4 4.129 → 3.959", "As2–As4 3.692 → 3.582", "Ga1–As2 2.465 → 2.423", "Ga3–As4 2.462 → 2.423", "Ga5–As7 2.448 → 2.475", "Ga3–As5 2.459 → 2.484", "As6–Ga4 2.447 → 2.471", "Ga2–As2 2.465 → 2.441"], "shortest_distances_between_a_vacancy's_neighbours_Å": ["As–As 3.69 → 3.58 (4.01 in the perfect crystal)", "As–As 3.69 → 3.71 (4.01 in the perfect crystal)", "As–As 3.89 → 3.69 (4.01 in the perfect crystal)", "As–As 3.99 → 3.93 (4.01 in the perfect crystal)", "As–As 4.13 → 3.96 (4.01 in the perfect crystal)", "As–As 4.12 → 4.13 (4.01 in the perfect crystal)"], "columns": "atom | place at x = 0, in Å from the defect's middle | move to x = 1, in Å | moments at x = 0 and 1, in μB | Bader charges likewise", "nearest_atoms": ["H1 | 0.33 -0.33 -0.32 | -0.03 0.03 -0.04 | 0.01 0.01 | -0.19 -0.17", "As1 | 1.20 -1.20 -1.20 | -0.01 0.02 -0.01 | 0.01 0.01 | -0.35 -0.36", "As2 | -1.61 1.61 -0.90 | 0.05 0.00 -0.03 | 0.21 0.02 | -0.66 -0.68", "As3 | 1.01 1.74 1.69 | 0.02 -0.02 0.03 | 0.43 0.44 | -0.61 -0.59", "As4 | -1.74 -1.01 1.70 | 0.18 0.10 -0.07 | 0.44 0.08 | -0.61 -0.67", "Ga1 | -0.38 3.10 -2.42 | -0.06 0.01 -0.03 | 0.03 0.00 | 0.80 0.78", "Ga2 | -3.10 0.38 -2.42 | 0.01 0.05 0.00 | 0.03 0.01 | 0.80 0.78", "Ga3 | -0.34 -2.46 3.12 | -0.09 0.01 0.00 | 0.03 0.00 | 0.80 0.78", "Ga4 | -3.16 -2.46 0.32 | 0.08 0.07 0.08 | 0.03 0.02 | 0.80 0.79", "Ga5 | -3.17 0.36 3.13 | 0.06 -0.09 -0.04 | 0.02 0.00 | 0.80 0.79", "As5 | 1.08 -3.92 1.74 | -0.02 0.01 0.02 | 0.00 0.00 | -0.81 -0.82", "As6 | -4.58 -1.07 -1.10 | 0.04 0.01 0.01 | 0.00 0.01 | -0.82 -0.82", "As7 | -4.59 1.77 1.73 | 0.04 -0.02 0.00 | 0.00 0.00 | -0.82 -0.82"]}, "curves_in_HSE06": {"columns": "x | Q in u½Å | the cell's energy in eV above its own minimum, of v_Ga–H_i(0) | of v_Ga–H_i(-1). Brackets mark a point that the curve leaves out, as one charge's electrons are changing their state there or before it, and a dash one that wasn't obtained.", "points": ["-4.03 | -12.64 | 2.587 | –", "-2.96 | -9.28 | 1.394 | –", "-1.98 | -6.20 | 0.612 | –", "-1.04 | -3.27 | 0.163 | (0.439)", "0.00 | 0.00 | 0.000 | 0.154", "0.25 | 0.78 | 0.008 | 0.094", "0.50 | 1.57 | 0.031 | 0.044", "0.75 | 2.35 | (0.065) | 0.011", "1.00 | 3.13 | (0.102) | 0.000", "1.89 | 5.93 | (0.294) | 0.151", "2.77 | 8.67 | (0.749) | 0.606", "3.67 | 11.50 | – | 1.396", "4.65 | 14.56 | – | 2.570"]}, "host_crystal": {"primitive_cell_Å": ["2.8340 -2.8341 0.0000", "-2.8340 0.0000 -2.8340", "2.8340 2.8341 0.0000"], "supercell_matrix": [[3, 6, 3], [3, 0, 3], [3, 0, -3]], "nearest_image_Å": 17, "means_over_directions_in_r²SCAN": {"optical_permittivity": 11.67, "static_permittivity": 13.6, "mean_longitudinal_optical_phonon_meV": 36}, "masses_of_one_band_and_valley_in_HSE06": {"electron": {"density_of_states": 0.061, "harmonic_mean": 0.061}, "hole": {"density_of_states": 0.58, "harmonic_mean": 0.13}}}, "notes_on_the_results": {"notes_with_values_in_HSE06_unless_they_name_another_method": ["In the search for starts v_Ga–H_i(0) had another spin within 0.1 eV, so its spin is undecided.", "In HISS the range of the electron's barrier includes an extension from a point at which two orbitals seem to mix, which tends to be too high.", "In HISS the carrier changes its orbital on the defect between the minima. The curves keep to one orbital, so barriers beyond that change are less sure.", "In r²SCAN a carrier spread over the cell on relaxing, so there are no values.", "In this host bonds that should be equal can come out slightly unequal. "]}, "run_times": ["HSE06 relaxation and search for lower electronic states in our DFT code, 3 runs (216 atoms): 75 to 198 s each on one H100.", "HSE06 in our DFT code: both charges' relaxations, the points of both curves, and the searches for lower electronic states (216 atoms): 693 s on one H100.", "HSE06 relaxation of the perfect supercell, and band edges in the primitive cell, in our DFT code (216 atoms): 14 s on one H200.", "HSE06 electron–phonon couplings with the band edges in our DFT code (216 atoms): 429 s on one H100.", "DD-r²SCAN in our DFT code: both charges' relaxations, the points of both curves, and the searches for lower electronic states (216 atoms): 710 s on one H100.", "DD-r²SCAN relaxation of the perfect supercell, and band edges in the primitive cell, in our DFT code (216 atoms): 17 s on one H100.", "HISS in our DFT code: both charges' relaxations, the points of both curves, and the searches for lower electronic states (216 atoms): 689 s on one H100.", "HISS relaxation of the perfect supercell, and band edges in the primitive cell, in our DFT code (216 atoms): 37 s on one H100.", "r²SCAN in our DFT code: both charges' relaxations, the points of both curves, and the searches for lower electronic states (216 atoms): 4,745 s on 32 vCPUs (AMD EPYC 9755).", "r²SCAN relaxation of the perfect supercell, and band edges in the primitive cell, in our DFT code (216 atoms): 69 s on 32 vCPUs (AMD EPYC 9755)."]}